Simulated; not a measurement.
{"material": "amorphous SiO₂/largely crystalline HfO₂ with an oxide layer of 75% Nb and 25% Lu", "family": "dipole layers between amorphous silica and largely crystalline hafnia", "design": {"dopant": "Lu", "codopant": "Nb", "share": 75}, "added_cations_1e14_per_cm2": {"Lu": 1.81, "Nb": 5.44}, "method": "Learned potentials made this structure. NEP89 quenched the two films, and PET-MAD relaxed them, and then, with every mass set to 25 u, melted the middle of the stack at 5000 K, held it at 3200 K for 4.5 ps, cooled it to 1400 K in 9 ps and then to 100 K, and relaxed it. r²SCAN at 500 eV (PAW, Γ point, dipole correction) then relaxed it for up to 12 steps, towards 0.12 eV/Å. Atoms tagged 0 stayed where the potentials put them, and those tagged 2 moved as one body. The undoped stacks' and crystalline oxides' values were calculated beforehand in the DFT code, with the same PAW files. A threshold shift is the vacuum step of a blank, which is the same stack with a layer of HfO₂, less this stack's.", "check_against_measurements": "This method missed its check: for six elements, differences between mean shifts were 0.32 V off, where 0.25 was allowed and predicting no change gives 0.44. That supports a large change's direction, and not its size. The other quantities are unchecked. No measured shift was compared for Lu. No measured shift was compared for Nb.", "limits": "There is no silicon channel, gate metal or fixed charge, and the layer was put at the interface by hand. The potentials have no explicit long-range electrostatics. PET-MAD's energies favour large dipoles more than r²SCAN's do, so it probably exaggerates differences between layers. The slab's free faces can set its gap. The melt's height is fixed by an assumed volume for each oxide, which the added thickness mostly repeats.", "note": "This is one small glass. Its step scatters from glass to glass by 0.6 to 1.2 V, depending on the layer, so only the mean of many is a prediction. A state's shares are as the DFT code divides it among the atoms, and another division would give other shares.", "zero_of_the_shifts": "The blank only adds HfO₂ to HfO₂, which should shift nothing, yet its vacuum step lies 0.26 ± 0.05 V from that of the stack with no layer, for an unknown cause. So the zero of these shifts is unsure by about that much, and those from the blank were mostly more negative than the measured ones. This layer's mean shift is negative from the blank and positive from the stack with no layer, so the calculation doesn't show which way it moves a threshold.", "threshold_shift_of_all_cells_V": {"mean": -0.07, "standard_error": 0.066, "cells": 128, "mean_from_the_stack_with_no_layer": 0.194}, "r2SCAN": {"vacuum_step_hafnia_less_silica_eV": -0.625, "slab_gap_eV": 3.139, "highest_filled_state_shares": {"O": 0.95, "Si": 0.0, "Hf": 0.05, "Nb": 0.0, "Lu": 0.0}, "lowest_empty_state_shares": {"O": 0.31, "Si": 0.0, "Hf": 0.05, "Nb": 0.63, "Lu": 0.0}, "threshold_shift_V": -0.325, "largest_force_left_eV_per_angstrom": 0.097, "dopants": {"Lu": {"effective_coordination_number": 4.8, "oxygen_bond_angstrom": 2.187, "share_of_its_oxygens_on_Si": 0.55, "share_of_its_oxygens_on_Hf": 0.18}, "Nb": {"effective_coordination_number": 4.45, "oxygen_bond_angstrom": 1.912, "share_of_its_oxygens_on_Si": 0.26, "share_of_its_oxygens_on_Hf": 0.59}}, "Si_O_Si_bridges": 42, "oxygens_on_one_Si": 12, "O_O_bonds": 0}, "structure_from_the_learned_potentials": {"cell_angstrom": [10.5, 10.5, 30.0], "elements": "O O O O Si O O Si O O O Si O O Si O O Si O O O O O O O O O O Si O Si O Si O O Si O Si O O O O Si O Si O O Si O O Si Si Si O O Si O O O O O Si Si O Si Si O Si Si Si O O O O O O O O O O Hf Hf Hf Hf Hf O Hf O O Hf Hf O O O O O O O O Hf O O O Hf Hf O Hf O O Hf Hf O Hf O O Hf O O O O O O Hf O O Hf Hf Hf O O Hf Hf Hf O Hf O O O O O O O O O O O O O O O O O Nb O Nb O O O O O O O Lu O Lu Nb Nb O Nb Nb", "tags": "01000010101100001000110010110110011101110110101010101000111111100011011021212121222121112212122222112212122111122221211112211211211122221111122111111111111111111111111111", "positions_angstrom": [[1.927, 1.31, 7.836], [7.969, 10.125, 15.467], [3.949, 4.829, 6.065], [0.362, 1.265, 5.715], [1.901, 1.433, 6.203], [4.692, 8.739, 5.581], [6.508, 7.544, 11.759], [2.369, 4.428, 6.195], [9.766, 0.543, 13.594], [0.579, 6.617, 7.639], [0.725, 5.564, 12.087], [7.988, 5.349, 16.001], [9.398, 4.539, 7.416], [5.057, 4.369, 8.266], [8.849, 8.543, 6.261], [2.846, 0.21, 5.689], [0.547, 9.21, 12.219], [0.757, 1.27, 8.953], [10.086, 7.746, 5.54], [2.122, 8.178, 6.06], [7.72, 9.32, 10.187], [8.62, 5.85, 11.634], [7.41, 8.107, 5.628], [7.438, 3.297, 8.641], [5.637, 2.524, 10.368], [5.612, 6.641, 6.875], [4.82, 8.168, 9.95], [2.046, 8.112, 10.424], [5.364, 5.053, 6.835], [9.612, 3.47, 11.812], [2.165, 2.056, 11.466], [6.166, 9.104, 7.699], [8.04, 3.655, 7.164], [1.473, 1.148, 12.602], [10.42, 5.021, 9.717], [8.554, 8.158, 9.379], [9.86, 1.13, 8.148], [8.235, 0.099, 13.954], [2.413, 5.501, 14.059], [1.2, 2.276, 10.148], [2.357, 2.89, 5.642], [7.643, 6.834, 9.484], [7.227, 6.258, 10.933], [6.804, 4.389, 6.354], [0.754, 10.4, 13.294], [1.598, 4.3, 7.651], [8.466, 4.475, 14.772], [5.981, 8.136, 6.391], [5.137, 0.268, 9.247], [1.528, 5.65, 5.44], [5.055, 1.03, 10.639], [9.491, 1.085, 6.561], [6.092, 3.792, 9.45], [8.904, 10.156, 6.109], [3.611, 9.394, 7.887], [0.962, 7.053, 6.122], [2.486, 3.493, 12.095], [9.962, 8.051, 10.156], [6.291, 4.984, 10.577], [0.794, 10.328, 9.766], [6.378, 5.464, 16.09], [6.898, 9.192, 11.593], [2.181, 5.01, 12.549], [8.875, 8.168, 7.835], [4.966, 9.235, 8.778], [0.256, 5.11, 8.154], [8.367, 4.617, 17.474], [9.946, 4.931, 11.282], [3.306, 9.262, 6.288], [0.681, 8.98, 10.615], [3.53, 1.248, 11.123], [8.444, 2.309, 6.341], [2.545, 6.625, 24.498], [3.704, 6.842, 18.794], [2.541, 1.376, 24.5], [3.219, 9.649, 16.615], [6.043, 9.065, 24.556], [0.354, 3.465, 17.124], [4.29, 1.415, 22.546], [0.375, 5.546, 18.627], [9.544, 5.254, 23.026], [4.293, 2.668, 24.13], [0.794, 7.917, 24.128], [8.971, 0.312, 17.229], [7.792, 7.918, 24.128], [1.572, 0.217, 18.377], [0.784, 6.411, 20.429], [8.177, 3.321, 19.583], [7.792, 1.418, 22.545], [0.793, 2.667, 24.129], [0.747, 1.117, 20.203], [2.544, 9.066, 24.56], [2.533, 0.488, 20.903], [0.795, 4.139, 22.74], [0.789, 1.417, 22.544], [2.543, 3.817, 24.558], [9.542, 6.622, 24.498], [7.79, 6.668, 22.543], [6.544, 7.983, 20.23], [4.708, 6.136, 16.981], [6.041, 6.624, 24.498], [9.543, 3.813, 24.551], [5.238, 0.15, 14.545], [2.545, 0.004, 23.031], [2.65, 8.67, 18.576], [6.043, 1.375, 24.5], [6.043, 5.254, 23.027], [0.852, 3.392, 14.372], [9.509, 5.511, 20.94], [7.697, 6.462, 20.454], [4.361, 1.292, 20.391], [7.793, 9.391, 22.74], [6.043, 0.004, 23.03], [9.544, 9.062, 24.551], [6.044, 3.816, 24.555], [7.849, 1.343, 20.277], [4.291, 6.665, 22.541], [4.202, 9.963, 19.224], [9.716, 1.581, 18.727], [5.72, 8.042, 17.388], [6.11, 5.267, 20.9], [4.293, 4.139, 22.741], [4.293, 7.916, 24.128], [9.799, 8.989, 17.273], [1.27, 8.221, 19.895], [7.793, 2.668, 24.129], [6.083, 9.347, 18.932], [6.688, 3.384, 17.92], [4.293, 9.389, 22.741], [2.431, 5.45, 20.903], [4.939, 9.172, 15.84], [4.258, 5.091, 20.1], [9.545, 0.004, 23.028], [0.797, 9.39, 22.742], [2.543, 5.254, 23.028], [7.792, 4.14, 22.739], [6.123, 0.25, 20.915], [8.929, 7.138, 18.965], [6.062, 1.993, 19.214], [9.562, 0.334, 20.945], [3.829, 3.167, 20.072], [9.543, 1.372, 24.501], [0.792, 6.665, 22.544], [1.511, 7.811, 17.119], [5.398, 4.837, 18.439], [0.569, 5.952, 15.861], [0.679, 3.118, 20.05], [1.449, 9.8, 14.631], [4.108, 7.371, 15.436], [10.478, 0.998, 16.111], [2.521, 2.098, 16.156], [5.867, 0.079, 17.035], [10.035, 7.179, 17.397], [5.445, 2.806, 16.306], [1.744, 0.554, 16.447], [7.522, 1.584, 13.959], [8.659, 6.836, 16.132], [7.828, 10.336, 18.895], [7.813, 9.472, 12.892], [3.175, 4.922, 16.543], [3.328, 5.802, 11.621], [3.361, 8.322, 12.946], [2.063, 7.497, 14.981], [5.8, 10.416, 11.629], [9.393, 2.946, 13.783], [9.984, 3.719, 18.744], [3.576, 7.608, 11.348], [7.789, 1.961, 16.794], [6.272, 1.345, 15.628], [1.52, 4.318, 15.808]]}, "structure_after_r2SCAN": {"cell_angstrom": [10.5, 10.5, 30.0], "elements": "O O O O Si O O Si O O O Si O O Si O O Si O O O O O O O O O O Si O Si O Si O O Si O Si O O O O Si O Si O O Si O O Si Si Si O O Si O O O O O Si Si O Si Si O Si Si Si O O O O O O O O O O Hf Hf Hf Hf Hf O Hf O O Hf Hf O O O O O O O O Hf O O O Hf Hf O Hf O O Hf Hf O Hf O O Hf O O O O O O Hf O O Hf Hf Hf O O Hf Hf Hf O Hf O O O O O O O O O O O O O O O O O Nb O Nb O O O O O O O Lu O Lu Nb Nb O Nb Nb", "tags": "01000010101100001000110010110110011101110110101010101000111111100011011021212121222121112212122222112212122111122221211112211211211122221111122111111111111111111111111111", "positions_angstrom": [[1.927, 1.31, 7.836], [8.027, 10.132, 15.455], [3.949, 4.829, 6.065], [0.362, 1.265, 5.715], [1.901, 1.433, 6.203], [4.692, 8.739, 5.581], [6.538, 7.542, 11.753], [2.369, 4.428, 6.195], [9.81, 0.51, 13.574], [0.579, 6.617, 7.639], [0.738, 5.533, 12.086], [8.075, 5.378, 15.975], [9.398, 4.539, 7.416], [5.057, 4.369, 8.266], [8.849, 8.543, 6.261], [2.846, 0.21, 5.689], [0.584, 9.193, 12.2], [0.757, 1.27, 8.953], [10.086, 7.746, 5.54], [2.122, 8.178, 6.06], [7.72, 9.322, 10.17], [8.64, 5.84, 11.626], [7.41, 8.107, 5.628], [7.438, 3.297, 8.641], [5.647, 2.525, 10.362], [5.612, 6.641, 6.875], [4.842, 8.164, 9.946], [2.051, 8.102, 10.37], [5.364, 5.053, 6.835], [9.623, 3.449, 11.812], [2.183, 2.047, 11.449], [6.166, 9.104, 7.699], [8.04, 3.655, 7.164], [1.512, 1.13, 12.585], [10.428, 5.016, 9.716], [8.556, 8.156, 9.378], [9.86, 1.13, 8.148], [8.278, 0.087, 13.936], [2.481, 5.507, 14.016], [1.204, 2.277, 10.142], [2.357, 2.89, 5.642], [7.661, 6.824, 9.483], [7.246, 6.252, 10.934], [6.804, 4.389, 6.354], [0.798, 10.379, 13.278], [1.598, 4.3, 7.651], [8.539, 4.483, 14.754], [5.981, 8.136, 6.391], [5.15, 0.267, 9.237], [1.528, 5.65, 5.44], [5.068, 1.03, 10.627], [9.491, 1.085, 6.561], [6.097, 3.795, 9.452], [8.904, 10.156, 6.109], [3.611, 9.394, 7.887], [0.962, 7.053, 6.122], [2.521, 3.475, 12.082], [9.962, 8.05, 10.155], [6.303, 4.984, 10.574], [0.801, 10.323, 9.751], [6.465, 5.506, 16.07], [6.908, 9.19, 11.581], [2.206, 4.993, 12.522], [8.875, 8.168, 7.835], [4.966, 9.235, 8.778], [0.256, 5.11, 8.154], [8.446, 4.641, 17.445], [9.957, 4.911, 11.284], [3.306, 9.262, 6.288], [0.693, 8.972, 10.596], [3.538, 1.238, 11.088], [8.444, 2.309, 6.341], [2.641, 6.718, 24.487], [3.78, 6.868, 18.764], [2.636, 1.468, 24.49], [3.295, 9.677, 16.607], [6.138, 9.158, 24.545], [0.442, 3.509, 17.11], [4.386, 1.508, 22.535], [0.458, 5.599, 18.614], [9.639, 5.347, 23.015], [4.389, 2.761, 24.119], [0.89, 8.01, 24.117], [9.06, 0.346, 17.216], [7.887, 8.011, 24.117], [1.625, 0.252, 18.353], [0.89, 6.45, 20.423], [8.26, 3.368, 19.562], [7.888, 1.511, 22.534], [0.889, 2.76, 24.118], [0.828, 1.183, 20.178], [2.639, 9.158, 24.549], [2.613, 0.553, 20.883], [0.89, 4.232, 22.729], [0.885, 1.509, 22.533], [2.639, 3.909, 24.547], [9.637, 6.715, 24.487], [7.886, 6.76, 22.532], [6.625, 8.032, 20.223], [4.786, 6.158, 16.965], [6.137, 6.717, 24.487], [9.639, 3.906, 24.54], [5.302, 0.165, 14.535], [2.641, 0.097, 23.02], [2.734, 8.694, 18.554], [6.138, 1.468, 24.49], [6.138, 5.347, 23.016], [0.937, 3.403, 14.342], [9.603, 5.585, 20.931], [7.782, 6.518, 20.441], [4.445, 1.331, 20.376], [7.888, 9.483, 22.729], [6.139, 0.097, 23.019], [9.639, 9.155, 24.54], [6.139, 3.909, 24.544], [7.931, 1.394, 20.264], [4.386, 6.758, 22.53], [4.285, 9.996, 19.209], [9.798, 1.638, 18.695], [5.786, 8.072, 17.388], [6.202, 5.328, 20.887], [4.388, 4.231, 22.73], [4.388, 8.009, 24.117], [9.884, 9.025, 17.227], [1.348, 8.255, 19.859], [7.889, 2.761, 24.118], [6.168, 9.388, 18.918], [6.763, 3.407, 17.883], [4.389, 9.481, 22.73], [2.531, 5.501, 20.895], [5.013, 9.196, 15.838], [4.351, 5.128, 20.091], [9.64, 0.096, 23.017], [0.892, 9.483, 22.731], [2.639, 5.346, 23.017], [7.888, 4.233, 22.728], [6.214, 0.313, 20.901], [8.977, 7.159, 18.909], [6.152, 2.031, 19.187], [9.65, 0.401, 20.925], [3.931, 3.207, 20.063], [9.639, 1.464, 24.49], [0.888, 6.758, 22.533], [1.591, 7.847, 17.103], [5.47, 4.856, 18.42], [0.662, 5.969, 15.847], [0.759, 3.182, 20.034], [1.506, 9.794, 14.611], [4.18, 7.398, 15.421], [10.549, 1.038, 16.067], [2.59, 2.116, 16.136], [5.945, 0.115, 17.02], [10.122, 7.207, 17.376], [5.522, 2.838, 16.272], [1.809, 0.576, 16.425], [7.581, 1.578, 13.927], [8.767, 6.854, 16.083], [7.911, 10.385, 18.877], [7.828, 9.475, 12.872], [3.262, 4.938, 16.496], [3.314, 5.779, 11.542], [3.348, 8.293, 12.903], [2.138, 7.502, 14.957], [5.808, 10.414, 11.616], [9.468, 2.924, 13.802], [10.062, 3.776, 18.728], [3.566, 7.587, 11.307], [7.863, 1.983, 16.759], [6.339, 1.367, 15.605], [1.606, 4.331, 15.782]]}, "run_times": ["melt and quench of 2 cells with the learned potential PET-MAD, 64 runs (170 atoms): 2,197 to 5,024 s each on 4 vCPUs (AMD EPYC, Intel Xeon).", "r²SCAN relaxation, 128 runs (170 atoms): 110 to 1,292 s each on 16 vCPUs (AMD EPYC, Intel Xeon).", "HSE06 single point, 4 runs (170 atoms): 473 to 808 s each on 16 vCPUs (AMD EPYC, Intel Xeon)."]}